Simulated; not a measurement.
{"formula": "La3CoAl3Si2", "space_group": "P-62m", "property": "magnetic ground state among collinear orders", "method": {"name": "r²SCAN", "program": "dft", "known_error": "On metals of V to Ni other than oxides and halides in our tests, it told rightly whether a magnet has a net moment or is an antiferromagnet in 82 of 96, made strong magnets' net moments 14% too large on average, and gave moments to 13 of 22 that have no magnetic order. Its competing phases and elements may have used any of our builds. Put on one zero, their energies agreed within 0.13 meV per atom in nine of ten, but about one magnetic run in fifty ended in another state."}, "notes": ["The moments are spins alone, and a site's is that within a sphere whose radius is about 0.4 of its atom's shortest bond.", "r²SCAN puts the magnetic metals Cr, Fe and Co too low in energy beside many of their compounds, so one that has been made can seem unstable, most of all where that element is among its competing phases.", "Plain r²SCAN's moments in the antiferromagnetic metals that we tested were about right where the measured ones are large, but 1 to 2 μB too high where those are about 2 μB or less. Plain r²SCAN also gives moments, small or large, to many metals that have no magnetic order."], "caution": "Some of these results are doubtful; see the notes after them.", "values": {"magnetic_order": "antiferromagnetic", "kind_of_order_is_decided_in_this_method": true, "net_moment_μB_per_formula_unit": 0.0, "site_moments_μB": {"Co": [1.03, -1.03]}, "list_of_orders": [{"order": "the ground state's order (spins opposed in all of the Co–Co pairs at 4.37 Å and none at 7.17 Å)", "energy_meV_per_magnetic_atom": -26}, {"order": "spins opposed in all of the Co–Co pairs at 4.37 Å and 2/3 at 7.17 Å", "energy_meV_per_magnetic_atom": -13.6}, {"order": "no moments", "energy_meV_per_magnetic_atom": 0}]}, "structure": {"cell": {"a": 7.185, "c": 4.378}, "sites": [["La", "3f", 0.4024, 0, 0], ["Co", "1a", 0, 0, 0], ["Al", "3g", 0.7769, 0, 0.5], ["Si", "2d", "1/3", "2/3", 0.5]], "relaxed_in": "r²SCAN", "starting_structure": "a calculated one from the Alexandria database"}, "ground_state": {"method": "r²SCAN", "program": "dft", "energy_above_hull_meV_per_atom": 97}, "notes_on_the_results": {"notes": ["By their coarse meshes of k-points, the list's energies can be several meV off.", "Spins are opposed in all of the Co–Co pairs at 4.38 Å. The spins form alternating (001) layers, 4.4 Å apart. Only some starts reach its moments, and DFT often gives such a metal moments that the real one lacks, so this one's may not be real.", "This is the lowest state found from seven collinear starts. The list's distances and energies, per Co, are from rougher runs with fewer k-points, on the structure relaxed from parallel spins. With the two compared states relaxed and with the full k-points, this state lies 26 meV per Co below the state without moments."]}}